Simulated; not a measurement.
{"series": "Ions by the loss of F from HfF₃₋ₙClₙ, in the gas", "what_changes": "the number of F ligands that Cl replaces, n", "about": "These values are gathered from the members' own records, and the series may have further members that aren't given here. A pair of members is compared in the methods that have both. The methods disagree on it if two put it in opposite orders, each by more than any stated margin, and it's otherwise too close to tell if one is within that margin. Signs are counted likewise. A percentage is null where the mean size is within the margin. Agreement between methods doesn't show that they're right.", "quantities": [{"quantity": "the threshold at 0 K of dissociative attachment, with the electron on what is lost, in eV", "methods_and_checks": ["A threshold is the least energy that an electron has to bring for the parts at rest, with no barrier or resonance calculated, and a negative one means that the step gives out energy. Single points in PySCF, in a triple-zeta basis with diffuse functions (quadruple zeta for CCSD(T)), on ωB97X-D3(BJ) structures, with a shared spin–orbit shift and, unless the value is vertical, zero-point energy. A member may never have been made. Each ion has the lowest form that any start reached. Other isomers weren't searched for, and may lie lower. Thresholds of attachment aren't checked against measurements."], "members": [{"member": "e⁻ + HfF3 → HfF2 + F⁻", "ωB97M-V": 3.24, "PBE0-D3(BJ)": 3.53, "r²SCAN-D4": 3.67, "B2GP-PLYP-D3(BJ)": 3.34, "CCSD(T)": 3.2}, {"member": "e⁻ + HfF2Cl → HfFCl + F⁻", "note": "In the reference determinant of CCSD(T), HfFCl is a mixture of spins (⟨S²⟩ is 0.48, against 0.00 for a pure singlet), which makes CCSD(T) less sure.", "ωB97M-V": 3.34, "PBE0-D3(BJ)": 3.55, "r²SCAN-D4": 3.74, "B2GP-PLYP-D3(BJ)": 3.44, "CCSD(T)": 3.39}, {"member": "e⁻ + HfFCl2 → HfCl2 + F⁻", "note": "In the reference determinant of CCSD(T), HfCl2 is a mixture of spins (⟨S²⟩ is 0.51, against 0.00 for a pure singlet), which makes CCSD(T) and B2GP-PLYP-D3(BJ) less sure.", "ωB97M-V": 3.31, "PBE0-D3(BJ)": 3.54, "r²SCAN-D4": 3.73, "B2GP-PLYP-D3(BJ)": 3.45, "CCSD(T)": 3.39}], "agreement": {"margin": 0.05, "all methods": {"on_each_member's_sign": {"agree": 3, "disagree": 0}, "on_each_pair's_order": {"agree": 0, "disagree": 0, "too_close_to_tell": 3}}, "PBE0-D3(BJ) against ωB97M-V": {"on_each_member's_sign": {"agree": 3, "disagree": 0}, "on_each_pair's_order": {"agree": 0, "disagree": 0, "too_close_to_tell": 3}, "mean_difference": 0.243, "mean_absolute_difference_as_percent_of_the_mean_size": 7.4, "mean_absolute_difference_in_changes_between_members_as_percent_of_their_mean_size": 80.0}, "r²SCAN-D4 against ωB97M-V": {"on_each_member's_sign": {"agree": 3, "disagree": 0}, "on_each_pair's_order": {"agree": 2, "disagree": 0, "too_close_to_tell": 1}, "mean_difference": 0.417, "mean_absolute_difference_as_percent_of_the_mean_size": 12.6, "mean_absolute_difference_in_changes_between_members_as_percent_of_their_mean_size": 30.0}, "B2GP-PLYP-D3(BJ) against ωB97M-V": {"on_each_member's_sign": {"agree": 3, "disagree": 0}, "on_each_pair's_order": {"agree": 2, "disagree": 0, "too_close_to_tell": 1}, "mean_difference": 0.113, "mean_absolute_difference_as_percent_of_the_mean_size": 3.4, "mean_absolute_difference_in_changes_between_members_as_percent_of_their_mean_size": 40.0}, "CCSD(T) against ωB97M-V": {"on_each_member's_sign": {"agree": 3, "disagree": 0}, "on_each_pair's_order": {"agree": 2, "disagree": 0, "too_close_to_tell": 1}, "mean_difference": 0.03, "mean_absolute_difference_as_percent_of_the_mean_size": 1.7, "mean_absolute_difference_in_changes_between_members_as_percent_of_their_mean_size": 120.0}}}, {"quantity": "the threshold at 0 K of dissociative ionisation, in eV", "methods_and_checks": ["A threshold is the least energy that an electron has to bring for the parts at rest, with no barrier or resonance calculated, and a negative one means that the step gives out energy. Single points in PySCF, in a triple-zeta basis with diffuse functions (quadruple zeta for CCSD(T)), on ωB97X-D3(BJ) structures, with a shared spin–orbit shift and, unless the value is vertical, zero-point energy. A member may never have been made. Each ion has the lowest form that any start reached. Other isomers weren't searched for, and may lie lower. The check that follows covers only the members that are marked as within it. On 16 measured thresholds of dissociative ionisation (of halomethanes, three hydrides and three carbonyls), ωB97M-V is off by a mean of 0.25 eV (2.1%), which passes the limit of 3% that was set beforehand, as do its trends."], "members": [{"member": "e⁻ + HfF3 → HfF2⁺ + F + 2 e⁻", "ωB97M-V": 14.35, "PBE0-D3(BJ)": 14.27, "r²SCAN-D4": 14.44, "B2GP-PLYP-D3(BJ)": 14.38, "CCSD(T)": 14.41}, {"member": "e⁻ + HfF2Cl → HfFCl⁺ + F + 2 e⁻", "ωB97M-V": 14.33, "PBE0-D3(BJ)": 14.22, "r²SCAN-D4": 14.4, "B2GP-PLYP-D3(BJ)": 14.33, "CCSD(T)": 14.39}, {"member": "e⁻ + HfFCl2 → HfCl2⁺ + F + 2 e⁻", "ωB97M-V": 14.31, "PBE0-D3(BJ)": 14.16, "r²SCAN-D4": 14.36, "B2GP-PLYP-D3(BJ)": 14.27, "CCSD(T)": 14.35}], "agreement": {"margin": 0.05, "all methods": {"on_each_member's_sign": {"agree": 3, "disagree": 0}, "on_each_pair's_order": {"agree": 0, "disagree": 0, "too_close_to_tell": 3}}, "PBE0-D3(BJ) against ωB97M-V": {"on_each_member's_sign": {"agree": 3, "disagree": 0}, "on_each_pair's_order": {"agree": 0, "disagree": 0, "too_close_to_tell": 3}, "mean_difference": -0.113, "mean_absolute_difference_as_percent_of_the_mean_size": 0.8, "mean_absolute_difference_in_changes_between_members_as_percent_of_their_mean_size": null}, "r²SCAN-D4 against ωB97M-V": {"on_each_member's_sign": {"agree": 3, "disagree": 0}, "on_each_pair's_order": {"agree": 0, "disagree": 0, "too_close_to_tell": 3}, "mean_difference": 0.07, "mean_absolute_difference_as_percent_of_the_mean_size": 0.5, "mean_absolute_difference_in_changes_between_members_as_percent_of_their_mean_size": null}, "B2GP-PLYP-D3(BJ) against ωB97M-V": {"on_each_member's_sign": {"agree": 3, "disagree": 0}, "on_each_pair's_order": {"agree": 0, "disagree": 0, "too_close_to_tell": 3}, "mean_difference": -0.00333, "mean_absolute_difference_as_percent_of_the_mean_size": 0.2, "mean_absolute_difference_in_changes_between_members_as_percent_of_their_mean_size": null}, "CCSD(T) against ωB97M-V": {"on_each_member's_sign": {"agree": 3, "disagree": 0}, "on_each_pair's_order": {"agree": 0, "disagree": 0, "too_close_to_tell": 3}, "mean_difference": 0.0533, "mean_absolute_difference_as_percent_of_the_mean_size": 0.4, "mean_absolute_difference_in_changes_between_members_as_percent_of_their_mean_size": null}}}, {"quantity": "the threshold at 0 K of dissociative attachment, with the electron on what remains, in eV", "methods_and_checks": ["A threshold is the least energy that an electron has to bring for the parts at rest, with no barrier or resonance calculated, and a negative one means that the step gives out energy. Single points in PySCF, in a triple-zeta basis with diffuse functions (quadruple zeta for CCSD(T)), on ωB97X-D3(BJ) structures, with a shared spin–orbit shift and, unless the value is vertical, zero-point energy. A member may never have been made. Each ion has the lowest form that any start reached. Other isomers weren't searched for, and may lie lower. Thresholds of attachment aren't checked against measurements."], "members": [{"member": "e⁻ + HfF3 → HfF2⁻ + F", "ωB97M-V": 5.78, "PBE0-D3(BJ)": 5.84, "r²SCAN-D4": 6.1, "B2GP-PLYP-D3(BJ)": 5.86, "CCSD(T)": 5.78}, {"member": "e⁻ + HfF2Cl → HfFCl⁻ + F", "ωB97M-V": 5.57, "PBE0-D3(BJ)": 5.64, "r²SCAN-D4": 5.93, "B2GP-PLYP-D3(BJ)": 5.64, "CCSD(T)": 5.57}, {"member": "e⁻ + HfFCl2 → HfCl2⁻ + F", "ωB97M-V": 5.39, "PBE0-D3(BJ)": 5.48, "r²SCAN-D4": 5.78, "B2GP-PLYP-D3(BJ)": 5.45, "CCSD(T)": 5.39}], "agreement": {"margin": 0.05, "all methods": {"on_each_member's_sign": {"agree": 3, "disagree": 0}, "on_each_pair's_order": {"agree": 3, "disagree": 0}}, "PBE0-D3(BJ) against ωB97M-V": {"on_each_member's_sign": {"agree": 3, "disagree": 0}, "on_each_pair's_order": {"agree": 3, "disagree": 0}, "mean_difference": 0.0733, "mean_absolute_difference_as_percent_of_the_mean_size": 1.3, "mean_absolute_difference_in_changes_between_members_as_percent_of_their_mean_size": 7.7}, "r²SCAN-D4 against ωB97M-V": {"on_each_member's_sign": {"agree": 3, "disagree": 0}, "on_each_pair's_order": {"agree": 3, "disagree": 0}, "mean_difference": 0.357, "mean_absolute_difference_as_percent_of_the_mean_size": 6.4, "mean_absolute_difference_in_changes_between_members_as_percent_of_their_mean_size": 17.9}, "B2GP-PLYP-D3(BJ) against ωB97M-V": {"on_each_member's_sign": {"agree": 3, "disagree": 0}, "on_each_pair's_order": {"agree": 3, "disagree": 0}, "mean_difference": 0.07, "mean_absolute_difference_as_percent_of_the_mean_size": 1.3, "mean_absolute_difference_in_changes_between_members_as_percent_of_their_mean_size": 5.1}, "CCSD(T) against ωB97M-V": {"on_each_member's_sign": {"agree": 3, "disagree": 0}, "on_each_pair's_order": {"agree": 3, "disagree": 0}, "mean_difference": 0.0, "mean_absolute_difference_as_percent_of_the_mean_size": 0.0, "mean_absolute_difference_in_changes_between_members_as_percent_of_their_mean_size": 0.0}}}]}